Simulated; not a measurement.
{"material": "amorphous ZrO₂ on monolayer MoSe₂", "family": "amorphous insulators on monolayer channels", "design": {"channel": "MoSe2", "host": "Zr", "guest": null, "share": 0.3, "nitrogen": 0}, "what": "one periodic stack of amorphous ZrO₂ and monolayer MoSe₂, with two interfaces", "formula": "Mo12Zr39H8O82Se24", "method": "A stack is periodic, with one perfect trigonal prismatic sheet of 12 formula units between the two faces of a film of the insulator. The film was melted and quenched alone by the learned potential PET-MAD, with every mass set to 25 u, and four hydrogens on each face, which extra anions balance (two H₂O in an oxide). Restraints kept it within 21 Å, the anions apart, and each hydrogen on an anion near its face. That potential, with D3's dispersion, laid the sheet on the film and set the stack's height. Then r²SCAN+rVV10 relaxed its atoms for up to about eight steps at Γ, and r²SCAN at one other k-point lined up the sheet and the film's middle by the potentials at their atoms. The insulator's edges are medians over 6 cells of the glass alone, which PET-MAD quenched and r²SCAN relaxed. They are from PBE0 with 1/ε∞ of exact exchange, in one snapshot of PET-MAD's zero-point and 300 K vibrations. The sheet is cut from the 2H crystal, as r²SCAN+rVV10 relaxes that. Its edges are the free sheet's in HSE06, each moved as spin–orbit coupling moves r²SCAN's. The code is our DFT code, but for the crystal, the spin–orbit shifts and the glass's ε∞, which are VASP's.", "check_against_measurements": {"summary": "This method failed its check, against 20 barriers for holes by photoemission on MoS₂ and WS₂ of one or more layers. A change of insulator was 1.31 eV off (root mean square), where 0.5 was allowed and predicting no change gives 1.28. The values were 1.0 eV off, and the worst, one each of TiO₂ and ZnO, 2.5 eV. Three changes of channel on silica were 0.95 eV off, against 0.57. Six conduction edges by internal photoemission were from 0.4 eV too low to 1.4 eV too high. These figures are from before hydrogen was tethered to the anions in the melt. The channel's gap, which the barrier for electrons subtracts, is unchecked, as are the density, the permittivity and the bonds.", "properties": {}}, "caveats": ["The barriers rest on the dipoles of the film's faces, which the potential and the assumed amount of hydrogen set, and the standard errors leave that out. The potential feels no long-range field, and nothing keeps a film unpolarised. So a stack's barriers are for the film's middle, between faces whose own can differ by 2 eV. An insulator that is grown on a sheet may meet it quite differently, and its screening of the sheet's gap isn't included.", "A stack has a gap if r²SCAN gives it over 0.3 eV at its one k-point. The others are averaged in, and the mean is unsound if they are the majority.", "By our own rule, a cell is partly crystallised if its cations' strongest Bragg peak is over half a perfect crystal's. Glassy ones have 0.15 to 0.4 of it, and some lie between.", "The hybrid's gaps of these glasses can miss those of real films by about 2 eV either way. Silica's is 9.9 eV against a measured 8.9 (Afanas'ev and Stesmans, 2000).", "The quick quench leaves defects in some films, such as molecules of water, or silicon with under four anions."], "this_stack": {"electron_barrier_ev": 1.251, "hole_barrier_ev": 2.398, "r2scan_gap_at_one_k_point_ev": 2.006}, "mean_of_all_stacks": {"electron_barrier_ev": 1.47, "hole_barrier_ev": 2.178, "percent_with_a_gap": 100.0}, "partly_crystallised": false, "strongest_bragg_peak_of_the_cations": 0.298, "closest_pair_across_without_hydrogen": {"atoms": "Se–O", "angstrom": 3.38}, "hydrogens_on_no_anion": 0, "oxygens_with_two_or_more_hydrogens": 0, "quench_ps": 13.8, "structure_from_learned_potential": {"lattice_angstrom": [[11.46, 0.0, 0.0], [-5.73, 9.924, 0.0], [0.0, 0.0, 24.32]], "sites_fractional": [["Mo", 0.1732, 0.6874, 0.0568], ["Se", 0.8395, 0.353, 0.9889], ["Se", 0.8412, 0.3546, 0.1244], ["Mo", 0.3402, 0.0206, 0.0575], ["Se", 0.0066, 0.6877, 0.989], ["Se", 0.0068, 0.6871, 0.1251], ["Mo", 0.1725, 0.1862, 0.0571], ["Se", 0.8401, 0.8536, 0.9895], ["Se", 0.84, 0.8532, 0.1256], ["Mo", 0.3406, 0.5215, 0.0563], ["Se", 0.0062, 0.1855, 0.9889], ["Se", 0.0068, 0.1873, 0.1254], ["Mo", 0.5075, 0.8536, 0.0573], ["Se", 0.1732, 0.5205, 0.9883], ["Se", 0.1729, 0.5204, 0.1239], ["Mo", 0.5072, 0.3537, 0.0572], ["Se", 0.1738, 0.0202, 0.9892], ["Se", 0.1738, 0.0208, 0.1253], ["Mo", 0.6735, 0.687, 0.0574], ["Se", 0.3402, 0.3535, 0.9894], ["Se", 0.3396, 0.3549, 0.124], ["Mo", 0.8404, 0.0199, 0.0576], ["Se", 0.5081, 0.688, 0.9888], ["Se", 0.5064, 0.6866, 0.125], ["Mo", 0.6732, 0.1864, 0.0574], ["Se", 0.341, 0.8545, 0.9892], ["Se", 0.3397, 0.8528, 0.1249], ["Mo", 0.8402, 0.5209, 0.057], ["Se", 0.5069, 0.1867, 0.9892], ["Se", 0.507, 0.1875, 0.1255], ["Mo", 0.007, 0.8542, 0.0575], ["Se", 0.6731, 0.5202, 0.989], ["Se", 0.6736, 0.5202, 0.1254], ["Mo", 0.0069, 0.3527, 0.0566], ["Se", 0.6739, 0.0201, 0.9895], ["Se", 0.6733, 0.0201, 0.1255], ["Zr", 0.2889, 0.3548, 0.6913], ["Zr", 0.6654, 0.5648, 0.6333], ["Zr", 0.3628, 0.2572, 0.4282], ["O", 0.8229, 0.1918, 0.5602], ["Zr", 0.9021, 0.4919, 0.6312], ["Zr", 0.0104, 0.9433, 0.3494], ["O", 0.219, 0.897, 0.5221], ["O", 0.5733, 0.5817, 0.3227], ["O", 0.5744, 0.6968, 0.5731], ["O", 0.2897, 0.5227, 0.3524], ["O", 0.2184, 0.1552, 0.4966], ["O", 0.3351, 0.2101, 0.5892], ["O", 0.0566, 0.1307, 0.3469], ["O", 0.0169, 0.6968, 0.5983], ["O", 0.5761, 0.9169, 0.5923], ["O", 0.804, 0.9022, 0.3718], ["Zr", 0.6552, 0.8483, 0.6485], ["O", 0.3084, 0.8216, 0.3941], ["O", 0.605, 0.6609, 0.6897], ["Zr", 0.6953, 0.6992, 0.3815], ["O", 0.048, 0.5699, 0.3461], ["O", 0.0435, 0.6954, 0.4541], ["O", 0.4496, 0.4212, 0.7577], ["Zr", 0.41, 0.935, 0.3319], ["Zr", 0.3928, 0.4485, 0.3003], ["O", 0.7575, 0.6145, 0.7911], ["O", 0.7946, 0.7856, 0.6133], ["O", 0.0545, 0.9557, 0.4301], ["Zr", 0.5894, 0.6106, 0.7692], ["O", 0.0124, 0.5104, 0.7976], ["O", 0.6857, 0.3827, 0.6285], ["O", 0.9609, 0.3538, 0.6467], ["O", 0.4618, 0.808, 0.6846], ["O", 0.3341, 0.2829, 0.3488], ["Zr", 0.046, 0.2834, 0.3745], ["O", 0.7062, 0.8981, 0.7347], ["Zr", 0.2748, 0.545, 0.4373], ["O", 0.5744, 0.2271, 0.521], ["Zr", 0.9929, 0.2085, 0.6112], ["Zr", 0.4857, 0.2355, 0.6474], ["O", 0.3664, 0.0831, 0.4476], ["Zr", 0.6646, 0.2344, 0.3827], ["Zr", 0.9027, 0.0518, 0.7304], ["Zr", 0.9996, 0.871, 0.6161], ["O", 0.4879, 0.1514, 0.3338], ["Zr", 0.5116, 0.853, 0.7661], ["O", 0.7318, 0.6182, 0.4503], ["O", 0.2131, 0.9689, 0.3505], ["O", 0.6009, 0.0349, 0.7936], ["O", 0.5322, 0.9186, 0.4915], ["O", 0.5162, 0.7088, 0.809], ["Zr", 0.2043, 0.8914, 0.433], ["O", 0.0631, 0.261, 0.5289], ["O", 0.5674, 0.3358, 0.4149], ["Zr", 0.1917, 0.586, 0.2876], ["O", 0.586, 0.7504, 0.4321], ["O", 0.0637, 0.7841, 0.7679], ["O", 0.5427, 0.198, 0.7203], ["Zr", 0.911, 0.3021, 0.4885], ["O", 0.475, 0.4148, 0.647], ["O", 0.0727, 0.4338, 0.4387], ["O", 0.3143, 0.5225, 0.2409], ["O", 0.7714, 0.4189, 0.3391], ["O", 0.3465, 0.2709, 0.8559], ["O", 0.9874, 0.9433, 0.6917], ["O", 0.8884, 0.7247, 0.3567], ["Zr", 0.3567, 0.0951, 0.5345], ["O", 0.2784, 0.7199, 0.5916], ["Zr", 0.8949, 0.3808, 0.2873], ["O", 0.3033, 0.7938, 0.7581], ["O", 0.9306, 0.1444, 0.4419], ["O", 0.7489, 0.2344, 0.2455], ["O", 0.8405, 0.6166, 0.6768], ["O", 0.8554, 0.2568, 0.3619], ["O", 0.8135, 0.41, 0.4501], ["O", 0.3046, 0.1864, 0.7085], ["Zr", 0.4299, 0.2382, 0.7915], ["O", 0.2455, 0.3522, 0.4376], ["Zr", 0.1111, 0.6754, 0.531], ["O", 0.9683, 0.4758, 0.5474], ["O", 0.7183, 0.5588, 0.5532], ["O", 0.7152, 0.1538, 0.46], ["Zr", 0.3224, 0.1398, 0.2901], ["O", 0.4552, 0.3729, 0.4976], ["Zr", 0.6249, 0.0803, 0.5441], ["O", 0.0331, 0.5334, 0.2397], ["Zr", 0.2771, 0.3413, 0.539], ["O", 0.0745, 0.5931, 0.688], ["O", 0.7881, 0.934, 0.4997], ["O", 0.3409, 0.7748, 0.2835], ["Zr", 0.7446, 0.7425, 0.5216], ["O", 0.1108, 0.0085, 0.2664], ["O", 0.0674, 0.2244, 0.6947], ["O", 0.2708, 0.6897, 0.4862], ["Zr", 0.0044, 0.0433, 0.4969], ["O", 0.3782, 0.0133, 0.2504], ["O", 0.0443, 0.0487, 0.7874], ["Zr", 0.4361, 0.7471, 0.5412], ["O", 0.9456, 0.8441, 0.5281], ["Zr", 0.9123, 0.5744, 0.3922], ["O", 0.303, 0.0419, 0.7945], ["O", 0.8381, 0.4057, 0.7244], ["O", 0.8276, 0.0432, 0.6506], ["O", 0.1957, 0.9016, 0.6652], ["O", 0.5974, 0.0125, 0.3684], ["O", 0.4703, 0.0778, 0.5992], ["Zr", 0.9078, 0.6043, 0.7554], ["O", 0.2145, 0.3601, 0.6145], ["Zr", 0.2519, 0.7615, 0.6716], ["O", 0.0629, 0.3604, 0.2982], ["Zr", 0.1571, 0.9741, 0.7404], ["O", 0.3792, 0.3056, 0.2472], ["O", 0.3541, 0.5392, 0.5141], ["Zr", 0.6993, 0.9677, 0.4286], ["O", 0.8815, 0.2092, 0.7629], ["Zr", 0.6975, 0.2273, 0.7685], ["Zr", 0.6523, 0.4169, 0.4905], ["O", 0.2286, 0.4693, 0.7301], ["O", 0.6181, 0.2947, 0.8205], ["Zr", 0.0288, 0.3935, 0.7274], ["O", 0.0363, 0.0554, 0.5842], ["H", 0.3218, 0.9404, 0.2259], ["H", 0.2805, 0.4711, 0.2075], ["H", 0.657, 0.1866, 0.2332], ["H", 0.0746, 0.0481, 0.2416], ["H", 0.093, 0.5658, 0.8184], ["H", 0.0862, 0.0998, 0.8202], ["H", 0.349, 0.3084, 0.8914], ["H", 0.2394, 0.8044, 0.7809]]}, "structure_after_r2scan": {"lattice_angstrom": [[11.46, 0.0, 0.0], [-5.73, 9.924, 0.0], [0.0, 0.0, 24.32]], "sites_fractional": [["Mo", 0.1601, 0.7215, 0.0338], ["Se", 0.8269, 0.388, 0.9651], ["Se", 0.8273, 0.3886, 0.1021], ["Mo", 0.3269, 0.0552, 0.034], ["Se", 0.9938, 0.7217, 0.9652], ["Se", 0.9934, 0.7211, 0.1021], ["Mo", 0.1599, 0.2212, 0.0339], ["Se", 0.8269, 0.8881, 0.9654], ["Se", 0.8269, 0.8882, 0.102], ["Mo", 0.3271, 0.5558, 0.034], ["Se", 0.9937, 0.2214, 0.9653], ["Se", 0.9934, 0.2217, 0.1022], ["Mo", 0.4939, 0.8885, 0.0339], ["Se", 0.1604, 0.5552, 0.9653], ["Se", 0.16, 0.5549, 0.1023], ["Mo", 0.4939, 0.3881, 0.0341], ["Se", 0.1603, 0.0548, 0.9654], ["Se", 0.16, 0.0548, 0.1024], ["Mo", 0.66, 0.7213, 0.0338], ["Se", 0.3273, 0.389, 0.9661], ["Se", 0.3267, 0.3884, 0.1023], ["Mo", 0.8269, 0.055, 0.0338], ["Se", 0.4937, 0.722, 0.9655], ["Se", 0.4939, 0.7219, 0.1024], ["Mo", 0.6602, 0.2218, 0.0337], ["Se", 0.3272, 0.8886, 0.9655], ["Se", 0.3268, 0.8881, 0.1022], ["Mo", 0.827, 0.5548, 0.0335], ["Se", 0.4931, 0.2214, 0.9655], ["Se", 0.494, 0.2216, 0.1025], ["Mo", 0.9938, 0.8881, 0.0338], ["Se", 0.6598, 0.5545, 0.9653], ["Se", 0.6608, 0.5549, 0.1021], ["Mo", 0.9936, 0.3882, 0.0337], ["Se", 0.6602, 0.055, 0.9653], ["Se", 0.6605, 0.0554, 0.1022], ["Zr", 0.2913, 0.3458, 0.6987], ["Zr", 0.6662, 0.5575, 0.6384], ["Zr", 0.3622, 0.2427, 0.4331], ["O", 0.8244, 0.1849, 0.5703], ["Zr", 0.9019, 0.4795, 0.638], ["Zr", 0.0239, 0.9342, 0.3531], ["O", 0.221, 0.886, 0.5294], ["O", 0.5803, 0.5745, 0.332], ["O", 0.5713, 0.6831, 0.5814], ["O", 0.311, 0.5303, 0.3616], ["O", 0.221, 0.1437, 0.5034], ["O", 0.3427, 0.2049, 0.5947], ["O", 0.0479, 0.1123, 0.3471], ["O", 0.0116, 0.6829, 0.6041], ["O", 0.5748, 0.9049, 0.6006], ["O", 0.8079, 0.8916, 0.38], ["Zr", 0.6577, 0.8395, 0.6565], ["O", 0.3114, 0.8114, 0.3997], ["O", 0.6075, 0.652, 0.6964], ["Zr", 0.7113, 0.6904, 0.3883], ["O", 0.0533, 0.5643, 0.3552], ["O", 0.0486, 0.6854, 0.4615], ["O", 0.4538, 0.4139, 0.7663], ["Zr", 0.4192, 0.9292, 0.3389], ["Zr", 0.4005, 0.4444, 0.307], ["O", 0.7618, 0.6035, 0.7977], ["O", 0.7941, 0.7773, 0.619], ["O", 0.0628, 0.949, 0.4347], ["Zr", 0.5956, 0.6033, 0.776], ["O", 0.0057, 0.4924, 0.805], ["O", 0.6888, 0.3755, 0.6323], ["O", 0.9686, 0.3466, 0.6533], ["O", 0.4651, 0.7998, 0.6938], ["O", 0.335, 0.2726, 0.3534], ["Zr", 0.0435, 0.2614, 0.3816], ["O", 0.7093, 0.8881, 0.7432], ["Zr", 0.2688, 0.5285, 0.444], ["O", 0.5768, 0.2136, 0.5269], ["Zr", 0.9937, 0.1955, 0.619], ["Zr", 0.4893, 0.2268, 0.6536], ["O", 0.3694, 0.0708, 0.4546], ["Zr", 0.6714, 0.2231, 0.3909], ["Zr", 0.9069, 0.0422, 0.7397], ["Zr", 0.9962, 0.8568, 0.6229], ["O", 0.4982, 0.1446, 0.3403], ["Zr", 0.5141, 0.8444, 0.7752], ["O", 0.7503, 0.5989, 0.4523], ["O", 0.2251, 0.9651, 0.357], ["O", 0.6036, 0.0286, 0.8008], ["O", 0.5354, 0.9035, 0.4987], ["O", 0.5216, 0.6998, 0.8167], ["Zr", 0.2086, 0.8803, 0.4395], ["O", 0.0633, 0.2475, 0.5365], ["O", 0.5671, 0.3206, 0.4214], ["Zr", 0.2028, 0.5853, 0.298], ["O", 0.6243, 0.7413, 0.4532], ["O", 0.0645, 0.7736, 0.7765], ["O", 0.5496, 0.1925, 0.7266], ["Zr", 0.9139, 0.2922, 0.4982], ["O", 0.4787, 0.4058, 0.6556], ["O", 0.0687, 0.4177, 0.4451], ["O", 0.3201, 0.5186, 0.2488], ["O", 0.7785, 0.4087, 0.3473], ["O", 0.285, 0.2292, 0.8448], ["O", 0.9873, 0.9295, 0.6989], ["O", 0.8988, 0.7182, 0.3615], ["Zr", 0.3606, 0.085, 0.5409], ["O", 0.2777, 0.7061, 0.5999], ["Zr", 0.9082, 0.3798, 0.295], ["O", 0.3043, 0.7783, 0.7675], ["O", 0.9322, 0.1266, 0.4484], ["O", 0.7754, 0.2482, 0.2451], ["O", 0.84, 0.6069, 0.6832], ["O", 0.8566, 0.2403, 0.3668], ["O", 0.8131, 0.3925, 0.4571], ["O", 0.3093, 0.1764, 0.7145], ["Zr", 0.427, 0.2237, 0.7951], ["O", 0.2392, 0.334, 0.4409], ["Zr", 0.114, 0.6665, 0.5386], ["O", 0.9708, 0.465, 0.5537], ["O", 0.7075, 0.5498, 0.5569], ["O", 0.7225, 0.1417, 0.4693], ["Zr", 0.3393, 0.1388, 0.2933], ["O", 0.4544, 0.3605, 0.5017], ["Zr", 0.6281, 0.0668, 0.5513], ["O", 0.0486, 0.5313, 0.2485], ["Zr", 0.2777, 0.3281, 0.5458], ["O", 0.073, 0.5839, 0.6962], ["O", 0.7948, 0.938, 0.5149], ["O", 0.354, 0.7723, 0.2899], ["Zr", 0.7386, 0.7339, 0.5251], ["O", 0.1308, 0.0064, 0.2708], ["O", 0.07, 0.2153, 0.7029], ["O", 0.2728, 0.678, 0.4932], ["Zr", 0.0076, 0.0286, 0.5044], ["O", 0.3923, 0.008, 0.2559], ["O", 0.0541, 0.0459, 0.7946], ["Zr", 0.4355, 0.7336, 0.549], ["O", 0.942, 0.8306, 0.5318], ["Zr", 0.9128, 0.5624, 0.4017], ["O", 0.3088, 0.0277, 0.7995], ["O", 0.8384, 0.3942, 0.729], ["O", 0.8313, 0.0329, 0.6592], ["O", 0.1974, 0.8866, 0.6735], ["O", 0.6025, 0.0014, 0.3795], ["O", 0.472, 0.0678, 0.606], ["Zr", 0.9108, 0.5941, 0.7614], ["O", 0.2175, 0.3471, 0.6217], ["Zr", 0.2555, 0.7489, 0.6805], ["O", 0.0781, 0.361, 0.3098], ["Zr", 0.1569, 0.961, 0.7475], ["O", 0.394, 0.3061, 0.2529], ["O", 0.3526, 0.5239, 0.5199], ["Zr", 0.7131, 0.9604, 0.4384], ["O", 0.8827, 0.1995, 0.77], ["Zr", 0.7008, 0.2212, 0.7773], ["Zr", 0.6521, 0.4039, 0.4963], ["O", 0.232, 0.4635, 0.7351], ["O", 0.612, 0.2834, 0.828], ["Zr", 0.0306, 0.3828, 0.7342], ["O", 0.0413, 0.0428, 0.5918], ["H", 0.3412, 0.9357, 0.2303], ["H", 0.2813, 0.4673, 0.2156], ["H", 0.6901, 0.1889, 0.2285], ["H", 0.0927, 0.0453, 0.2465], ["H", 0.0769, 0.5395, 0.8314], ["H", 0.1182, 0.1125, 0.8212], ["H", 0.3015, 0.3139, 0.8607], ["H", 0.2403, 0.7878, 0.7906]]}, "definitions": "The barrier for holes is the channel's valence edge less the insulator's, and that for electrons is the insulator's conduction edge less the channel's. By our own rule, the glass's valence edge passes over one filled level for every 20 anions, which in oxides usually puts it 0.2 to 0.7 eV under the highest, and with nitrogen can put it further. Its conduction edge passes over up to as many empty levels that are spread over fewer than ten atoms.", "run_times": ["r²SCAN and HSE06 on the channel in our DFT code, 2 runs (3 to 12 atoms): 10 to 58 s each on 16 vCPUs (AMD EPYC).", "melt, quench and vibrations of the glass with PET-MAD, 6 runs (99 atoms): 888 to 1,535 s each on 4 vCPUs (AMD EPYC, Intel Xeon).", "r²SCAN relaxation of the glass in our DFT code, 6 runs (99 atoms): 70 to 394 s each on 16 vCPUs (AMD EPYC, Intel Xeon).", "levels of the glass in our DFT code, once with HSE06 and twice with dielectric-dependent PBE0, 6 runs (99 atoms): 195 to 486 s each on 16 vCPUs (AMD EPYC, Intel Xeon).", "melt and quench of the film with PET-MAD, 16 runs (129 atoms): 1,413 to 2,103 s each on 4 vCPUs (AMD EPYC).", "relaxation of the sheet on the film with PET-MAD and D3, 16 runs (165 atoms): 474 to 759 s each on 4 vCPUs (AMD EPYC).", "r²SCAN+rVV10 relaxation of the stack in our DFT code, 16 runs (165 atoms): 70 to 221 s each on 16 vCPUs (AMD EPYC)."]}